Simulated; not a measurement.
{"formula": "InGaS3", "space_group": "Cmc2_1", "property": "quasiparticle band gap", "method": {"name": "G₀W₀ from r²SCAN, without phonons or spin–orbit coupling, but for the values that name the coupling", "program": "dft", "known_error": "In our tests on 16 semiconductors with heavy atoms, none an oxide, G₀W₀ from r²SCAN missed the measured band gap by 0.2 eV on average without spin–orbit coupling, and by 0.13 with it."}, "notes": ["For the gap with spin–orbit coupling, each band edge is moved as the coupling moves it in r²SCAN.", "The DFT code gives the quasiparticle levels, and our own scripts extrapolate them in plane waves and k-points and interpolate them onto a denser mesh of k-points.", "Coordinates of k are in the reciprocal axes of the conventional cell."], "structure": {"cell": {"a": 3.763, "b": 19.235, "c": 6.157}, "sites": [["In", "4a", 0, 0.1667, 0], ["Ga", "4a", 0, 0.3856, 0.0555], ["S", "4a", 0, 0.0646, 0.7064], ["S", "4a", 0, 0.2797, 0.2402], ["S", "4a", 0, 0.3969, 0.6948]], "relaxed_in": "r²SCAN+rVV10", "starting_structure": "a calculated one from the Materials Project"}, "values": {"band_gap_eV": 3.03, "gap_type": "indirect", "valence_top_at": "near k = (0.17, 0.51, 0)", "conduction_bottom_at": "Γ", "least_direct_gap_eV": 3.18, "least_direct_gap_at": "Γ", "numerical_error_eV": 0.05, "quasiparticle_weight_at_valence_top": 0.76, "quasiparticle_weight_at_conduction_bottom": 0.8, "gap_between_the_same_states_in_r²SCAN_eV": 2.28, "gap_between_the_same_states_with_bare_exchange_eV": 8.7, "band_gap_with_spin_orbit_eV": 3.02, "valence_top_with_spin_orbit_at": "near k = (0.15, 0.44, 0)", "least_direct_gap_with_spin_orbit_eV": 3.17}, "measured": ["Measured on InGaS3 (P61): band gap 2.73 eV (imaging spectroscopic ellipsometry)."], "ground_state": {"method": "r²SCAN+rVV10", "program": "dft", "energy_above_hull_meV_per_atom": 0, "band_gap_eV": 2.25, "magnetic_order": "none"}, "notes_on_the_results": {"notes": ["G₀W₀ starts from r²SCAN without rVV10, whose gap on this structure is 2.27 eV.", "On 36 k-points, with the screening and the empty bands cut off at 100 eV, G₀W₀'s gap is an unconverged 3.01 eV. Extrapolating the mesh, from 15 and 36 points, changes that by 0.00 eV. Extrapolating the basis, by runs with harder PAW files and cutoffs of up to 260 eV on a coarser mesh, and by a remainder that is fitted to higher cutoffs in small cells, changes it by +0.01 eV. The numerical error is about ±0.05 eV, mostly from the basis.", "Spin–orbit coupling changes r²SCAN's gap by under 0.02 eV."]}, "run_times": {"this_property": ["G₀W₀@r²SCAN quasiparticle energies with their ground state, 3 runs (10 atoms): from 18 s (2×2×2 k-mesh, 550 bands, 100 eV screening cutoff) to 40 s (2×2×2 k-mesh, 604 bands, 105 eV screening cutoff) on 4 vCPUs (AMD EPYC), summing to 93 s.", "G₀W₀@r²SCAN quasiparticle energies with their ground state, 3 runs (10 atoms): from 30 s (36 k-points, 550 bands, 100 eV screening cutoff) to 93 s (2×2×2 k-mesh, 2,182 bands, 260 eV screening cutoff) on 16 vCPUs (AMD EPYC), summing to 2.6 min.", "r²SCAN+rVV10 single point with band energies, 2 runs (10 atoms, 40 k-points): 7 s (bands at 1 k-point) and 8 s (bands at 13 k-points) on 4 vCPUs (AMD EPYC).", "r²SCAN single point, 2 runs (10 atoms): 9 s (40 k-points) and 22 s (200 k-points) on 4 vCPUs (AMD EPYC).", "r²SCAN single point with band energies, 2 runs (10 atoms, 40 k-points): 12 s (bands at 14 k-points) and 25 s (bands at 63 k-points) on 4 vCPUs (AMD EPYC).", "r²SCAN+SOC single point with band energies (10 atoms, 40 k-points, with a search for the band edges over many further k-points): 14 s on 16 vCPUs (AMD EPYC).", "r²SCAN single point with band energies (10 atoms, 40 k-points, bands at 2 k-points): 8 s on 4 vCPUs (AMD EPYC).", "Together these used 57 vCPU-minutes."]}}